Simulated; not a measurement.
{"series": "added F, on bare Pd(100)", "what_changes": "the coverage", "about": "These values are gathered from the members' own records, and the series may have further members that aren't given here. A pair of members is compared in the methods that have both. The methods disagree on it if two put it in opposite orders, each by more than any stated margin, and it's otherwise too close to tell if one is within that margin. Signs are counted likewise. A percentage is null where the mean size is within the margin. Agreement between methods doesn't show that they're right.", "quantities": [{"quantity": "the mean energy of 1/2 F₂(g) → F(surface), in eV", "methods_and_checks": ["r²SCAN+rVV10, on the lowest structures that a search on learned potentials and DFT's relaxations found. A mean or a change counts from the starting surface. RPBE and rev-vdW-DF2 are single points on the r²SCAN+rVV10 structures and lattice, and of those only rev-vdW-DF2 has dispersion. The cell keeps the untreated lattice, so a modified layer can be strained. Energies have no zero-point, thermal or spin–orbit terms, and none is a barrier. Against measurements, r²SCAN+rVV10 overbound atoms on metals by a mean 12% of their bonds (28% for halogens), where RPBE erred by 5%, and its shifts of levels were off by 38%. Both missed our marks."], "members": [{"member": "0.8 per nm², or 1/16 for each (1×1) cell of the unreconstructed face", "note": "The added atoms lie on the surface, and break none of its back bonds. Its own record lists a doubt.", "r²SCAN+rVV10": -2.7, "RPBE": -2.11, "rev-vdW-DF2": -2.4}, {"member": "3.3 per nm², or 1/4 for each (1×1) cell of the unreconstructed face", "note": "The added atoms lie on the surface, and break none of its back bonds. Its own record lists a doubt.", "r²SCAN+rVV10": -2.67, "RPBE": -2.07, "rev-vdW-DF2": -2.38}, {"member": "6.6 per nm², or 1/2 for each (1×1) cell of the unreconstructed face", "note": "The added atoms lie on the surface, and break none of its back bonds. Its own record lists a doubt.", "r²SCAN+rVV10": -2.6, "RPBE": -2.01, "rev-vdW-DF2": -2.33}, {"member": "9.9 per nm², or 3/4 for each (1×1) cell of the unreconstructed face", "note": "Back bonds broken in the cell: 11. Added atoms that lie beneath a neighbour: 0. Atoms other than H, N, O, S and halogens that lie over 1.2 Å from the starting places that they best match: 2 Pd (up to 1.8 Å; 2 lifted by over 1.5 Å, and at most 1.7). Its own record lists a doubt.", "r²SCAN+rVV10": -2.46, "RPBE": -1.82, "rev-vdW-DF2": -2.13}, {"member": "13.2 per nm², or 1 for each (1×1) cell of the unreconstructed face", "note": "Back bonds broken in the cell: 16. Added atoms that lie beneath a neighbour: 0. Atoms other than H, N, O, S and halogens that lie over 1.2 Å from the starting places that they best match: 4 Pd (up to 1.5 Å; 4 lifted by over 1.5 Å, and at most 1.5). Its own record lists a doubt.", "r²SCAN+rVV10": -2.4, "RPBE": -1.71, "rev-vdW-DF2": -2.05}, {"member": "19.8 per nm², or 3/2 for each (1×1) cell of the unreconstructed face", "note": "Back bonds broken in the cell: 48. Added atoms that lie beneath a neighbour: 12. Atoms other than H, N, O, S and halogens that lie over 1.2 Å from the starting places that they best match: 8 Pd (up to 3.2 Å; 4 lifted by over 1.5 Å, and at most 3.2). With so many moved, another matching of the atoms could give far fewer broken and new bonds. Its own record lists a doubt.", "r²SCAN+rVV10": -2.24, "RPBE": -1.68, "rev-vdW-DF2": -1.95}, {"member": "26.4 per nm², or 2 for each (1×1) cell of the unreconstructed face", "note": "Back bonds broken in the cell: 72. Added atoms that lie beneath a neighbour: 16. Atoms other than H, N, O, S and halogens that lie over 1.2 Å from the starting places that they best match: 12 Pd (up to 3.3 Å; 8 lifted by over 1.5 Å, and at most 3.2). With so many moved, another matching of the atoms could give far fewer broken and new bonds. Its own record lists a doubt.", "r²SCAN+rVV10": -2.22, "RPBE": -1.67, "rev-vdW-DF2": -1.94}], "agreement": {"margin": 0.03, "all methods": {"on_each_member's_sign": {"agree": 7, "disagree": 0}, "on_each_pair's_order": {"agree": 18, "disagree": 0, "too_close_to_tell": 3}}, "RPBE against r²SCAN+rVV10": {"on_each_member's_sign": {"agree": 7, "disagree": 0}, "on_each_pair's_order": {"agree": 18, "disagree": 0, "too_close_to_tell": 3}, "mean_difference": 0.603, "mean_absolute_difference_as_percent_of_the_mean_size": 24.4, "mean_absolute_difference_in_changes_between_members_as_percent_of_their_mean_size": 23.6}, "rev-vdW-DF2 against r²SCAN+rVV10": {"on_each_member's_sign": {"agree": 7, "disagree": 0}, "on_each_pair's_order": {"agree": 19, "disagree": 0, "too_close_to_tell": 2}, "mean_difference": 0.301, "mean_absolute_difference_as_percent_of_the_mean_size": 12.2, "mean_absolute_difference_in_changes_between_members_as_percent_of_their_mean_size": 14.0}}}, {"quantity": "the change of the work function, in eV", "methods_and_checks": [{"for": ["0.8 per nm², or 1/16 for each (1×1) cell of the unreconstructed face", "3.3 per nm², or 1/4 for each (1×1) cell of the unreconstructed face", "6.6 per nm², or 1/2 for each (1×1) cell of the unreconstructed face"], "about": "r²SCAN+rVV10, on the lowest structures that a search on learned potentials and DFT's relaxations found. A mean or a change counts from the starting surface. RPBE and rev-vdW-DF2 are single points on the r²SCAN+rVV10 structures and lattice, and of those only rev-vdW-DF2 has dispersion. The cell keeps the untreated lattice, so a modified layer can be strained. Energies have no zero-point, thermal or spin–orbit terms, and none is a barrier. Against measurements, r²SCAN+rVV10 overbound atoms on metals by a mean 12% of their bonds (28% for halogens), where RPBE erred by 5%, and its shifts of levels were off by 38%. Both missed our marks."}, {"for": ["9.9 per nm², or 3/4 for each (1×1) cell of the unreconstructed face", "13.2 per nm², or 1 for each (1×1) cell of the unreconstructed face", "19.8 per nm², or 3/2 for each (1×1) cell of the unreconstructed face", "26.4 per nm², or 2 for each (1×1) cell of the unreconstructed face"], "about": "r²SCAN+rVV10, on the lowest structures that a search on learned potentials and DFT's relaxations found. A mean or a change counts from the starting surface. RPBE and rev-vdW-DF2 are single points on the r²SCAN+rVV10 structures and lattice, and of those only rev-vdW-DF2 has dispersion. The cell keeps the untreated lattice, so a modified layer can be strained. Energies have no zero-point, thermal or spin–orbit terms, and none is a barrier. Against measurements, r²SCAN+rVV10 overbound atoms on metals by a mean 12% of their bonds (28% for halogens), where RPBE erred by 5%, and its shifts of levels were off by 38%. Both missed our marks. A rebuilt layer's shift of levels depends on the structure that its search ended in, which all the methods share. In 76 such layers a second search moved it by a mean 22% (0.24 eV) in r²SCAN+rVV10, and by up to 2 eV, with a change of sign. It moved 78 plain overlayers' shifts by a mean 4%, and seven of those by 0.05 to 0.5 eV."}], "members": [{"member": "0.8 per nm², or 1/16 for each (1×1) cell of the unreconstructed face", "note": "Its own record lists a doubt.", "r²SCAN+rVV10": 0.27, "RPBE": 0.25, "rev-vdW-DF2": 0.25}, {"member": "3.3 per nm², or 1/4 for each (1×1) cell of the unreconstructed face", "note": "Its own record lists a doubt.", "r²SCAN+rVV10": 1.05, "RPBE": 0.97, "rev-vdW-DF2": 0.93}, {"member": "6.6 per nm², or 1/2 for each (1×1) cell of the unreconstructed face", "note": "Its own record lists a doubt.", "r²SCAN+rVV10": 2.07, "RPBE": 1.89, "rev-vdW-DF2": 1.81}, {"member": "9.9 per nm², or 3/4 for each (1×1) cell of the unreconstructed face", "note": "Its own record lists a doubt.", "r²SCAN+rVV10": 1.89, "RPBE": 1.74, "rev-vdW-DF2": 1.65}, {"member": "13.2 per nm², or 1 for each (1×1) cell of the unreconstructed face", "note": "Its own record lists a doubt.", "r²SCAN+rVV10": 1.82, "RPBE": 1.59, "rev-vdW-DF2": 1.51}, {"member": "19.8 per nm², or 3/2 for each (1×1) cell of the unreconstructed face", "note": "Its own record lists a doubt.", "r²SCAN+rVV10": 1.38, "RPBE": 1.3, "rev-vdW-DF2": 1.2}, {"member": "26.4 per nm², or 2 for each (1×1) cell of the unreconstructed face", "note": "Its own record lists a doubt.", "r²SCAN+rVV10": 1.62, "RPBE": 1.42, "rev-vdW-DF2": 1.32}], "agreement": {"margin": 0.03, "all methods": {"on_each_member's_sign": {"agree": 7, "disagree": 0}, "on_each_pair's_order": {"agree": 21, "disagree": 0}}, "RPBE against r²SCAN+rVV10": {"on_each_member's_sign": {"agree": 7, "disagree": 0}, "on_each_pair's_order": {"agree": 21, "disagree": 0}, "mean_difference": -0.134, "mean_absolute_difference_as_percent_of_the_mean_size": 9.3, "mean_absolute_difference_in_changes_between_members_as_percent_of_their_mean_size": 12.9}, "rev-vdW-DF2 against r²SCAN+rVV10": {"on_each_member's_sign": {"agree": 7, "disagree": 0}, "on_each_pair's_order": {"agree": 21, "disagree": 0}, "mean_difference": -0.204, "mean_absolute_difference_as_percent_of_the_mean_size": 14.2, "mean_absolute_difference_in_changes_between_members_as_percent_of_their_mean_size": 17.4}}}, {"quantity": "the energy to take off Pd(g), in eV", "methods_and_checks": ["r²SCAN+rVV10. Each value is one local removal from the lowest structure that a search found, with ligands from within 5 Å. What stays behind was only relaxed, so a value is an upper bound, and can jump by several eV between members with the atom that was within reach and how well its hole heals. All the methods share those structures, so their agreement doesn't make such a jump a trend in etching. None has been checked against a measurement. RPBE and rev-vdW-DF2 are single points on the r²SCAN+rVV10 structures and lattice, and of those only rev-vdW-DF2 has dispersion. The cell keeps the untreated lattice, so a modified layer can be strained. Energies have no zero-point, thermal or spin–orbit terms, and none is a barrier."], "members": [{"member": "0.8 per nm², or 1/16 for each (1×1) cell of the unreconstructed face", "note": "Bonds cut: 8 Pd–Pd and 1 Pd–F. Its own record lists a doubt.", "r²SCAN+rVV10": 4.92, "RPBE": 3.47, "rev-vdW-DF2": 4.56}, {"member": "3.3 per nm², or 1/4 for each (1×1) cell of the unreconstructed face", "note": "Bonds cut: 8 Pd–Pd and 1 Pd–F. Its own record lists a doubt.", "r²SCAN+rVV10": 4.83, "RPBE": 3.36, "rev-vdW-DF2": 4.45}, {"member": "6.6 per nm², or 1/2 for each (1×1) cell of the unreconstructed face", "note": "Bonds cut: 8 Pd–Pd and 1 Pd–F. Its own record lists a doubt.", "r²SCAN+rVV10": 4.94, "RPBE": 3.59, "rev-vdW-DF2": 4.69}, {"member": "9.9 per nm², or 3/4 for each (1×1) cell of the unreconstructed face", "note": "Bonds cut: 7 Pd–Pd and 1 Pd–F. Its own record lists a doubt.", "r²SCAN+rVV10": 4.59, "RPBE": 3.1, "rev-vdW-DF2": 4.16}, {"member": "13.2 per nm², or 1 for each (1×1) cell of the unreconstructed face", "note": "Bonds cut: 6 Pd–Pd and 2 Pd–F. Its own record lists a doubt.", "r²SCAN+rVV10": 4.84, "RPBE": 3.12, "rev-vdW-DF2": 4.21}, {"member": "19.8 per nm², or 3/2 for each (1×1) cell of the unreconstructed face", "note": "Bonds cut: 7 Pd–Pd and 1 Pd–F. Its own record lists a doubt.", "r²SCAN+rVV10": 4.7, "RPBE": 3.12, "rev-vdW-DF2": 4.27}, {"member": "26.4 per nm², or 2 for each (1×1) cell of the unreconstructed face", "note": "Bonds cut: 5 Pd–Pd and 2 Pd–F. Its own record lists a doubt.", "r²SCAN+rVV10": 4.73, "RPBE": 3.22, "rev-vdW-DF2": 4.2}], "agreement": {"margin": 0.03, "all methods": {"on_each_member's_sign": {"agree": 7, "disagree": 0}, "on_each_pair's_order": {"agree": 14, "disagree": 3, "too_close_to_tell": 4}}, "RPBE against r²SCAN+rVV10": {"on_each_member's_sign": {"agree": 7, "disagree": 0}, "on_each_pair's_order": {"agree": 14, "disagree": 1, "too_close_to_tell": 6}, "mean_difference": -1.51, "mean_absolute_difference_as_percent_of_the_mean_size": 31.5, "mean_absolute_difference_in_changes_between_members_as_percent_of_their_mean_size": 88.1}, "rev-vdW-DF2 against r²SCAN+rVV10": {"on_each_member's_sign": {"agree": 7, "disagree": 0}, "on_each_pair's_order": {"agree": 16, "disagree": 1, "too_close_to_tell": 4}, "mean_difference": -0.43, "mean_absolute_difference_as_percent_of_the_mean_size": 9.0, "mean_absolute_difference_in_changes_between_members_as_percent_of_their_mean_size": 95.6}}}, {"quantity": "the energy to take off PdF₂(g), in eV", "methods_and_checks": ["r²SCAN+rVV10. Each value is one local removal from the lowest structure that a search found, with ligands from within 5 Å. What stays behind was only relaxed, so a value is an upper bound, and can jump by several eV between members with the atom that was within reach and how well its hole heals. All the methods share those structures, so their agreement doesn't make such a jump a trend in etching. None has been checked against a measurement. RPBE and rev-vdW-DF2 are single points on the r²SCAN+rVV10 structures and lattice, and of those only rev-vdW-DF2 has dispersion. The cell keeps the untreated lattice, so a modified layer can be strained. Energies have no zero-point, thermal or spin–orbit terms, and none is a barrier."], "members": [{"member": "3.3 per nm², or 1/4 for each (1×1) cell of the unreconstructed face", "note": "Bonds cut: 8 Pd–Pd and 4 Pd–F. It had none of its 2 ligands, and took 2 from other atoms. Its own record lists a doubt.", "r²SCAN+rVV10": 4.81, "RPBE": 2.86, "rev-vdW-DF2": 4.29}, {"member": "6.6 per nm², or 1/2 for each (1×1) cell of the unreconstructed face", "note": "Bonds cut: 3 Pd–F and 8 Pd–Pd. It had 1 of its 2 ligands, and took 1 from other atoms. Its own record lists a doubt.", "r²SCAN+rVV10": 4.46, "RPBE": 2.74, "rev-vdW-DF2": 4.24}, {"member": "9.9 per nm², or 3/4 for each (1×1) cell of the unreconstructed face", "note": "Bonds cut: 7 Pd–Pd and 3 Pd–F. It had 1 of its 2 ligands, and took 1 from other atoms. Its own record lists a doubt.", "r²SCAN+rVV10": 3.63, "RPBE": 1.41, "rev-vdW-DF2": 2.81}, {"member": "13.2 per nm², or 1 for each (1×1) cell of the unreconstructed face", "note": "Bonds cut: 4 Pd–F. It had 2 of its 2 ligands already. Its own record lists a doubt.", "r²SCAN+rVV10": 3.79, "RPBE": 1.57, "rev-vdW-DF2": 3.14}, {"member": "19.8 per nm², or 3/2 for each (1×1) cell of the unreconstructed face", "note": "Bonds cut: 8 Pd–Pd and 5 Pd–F. It had 1 of its 2 ligands, but by the net change it left 1 of those behind, and took 2 from other atoms. Its own record lists a doubt.", "r²SCAN+rVV10": 3.73, "RPBE": 1.11, "rev-vdW-DF2": 3.01}, {"member": "26.4 per nm², or 2 for each (1×1) cell of the unreconstructed face", "note": "Bonds cut: 1 Pd–Pd and 4 Pd–F. It had 2 of its 2 ligands already. Its own record lists a doubt.", "r²SCAN+rVV10": 4.16, "RPBE": 2.16, "rev-vdW-DF2": 3.58}], "agreement": {"margin": 0.03, "all methods": {"on_each_member's_sign": {"agree": 6, "disagree": 0}, "on_each_pair's_order": {"agree": 14, "disagree": 1}}, "RPBE against r²SCAN+rVV10": {"on_each_member's_sign": {"agree": 6, "disagree": 0}, "on_each_pair's_order": {"agree": 14, "disagree": 1}, "mean_difference": -2.12, "mean_absolute_difference_as_percent_of_the_mean_size": 51.8, "mean_absolute_difference_in_changes_between_members_as_percent_of_their_mean_size": 65.4}, "rev-vdW-DF2 against r²SCAN+rVV10": {"on_each_member's_sign": {"agree": 6, "disagree": 0}, "on_each_pair's_order": {"agree": 15, "disagree": 0}, "mean_difference": -0.585, "mean_absolute_difference_as_percent_of_the_mean_size": 14.3, "mean_absolute_difference_in_changes_between_members_as_percent_of_their_mean_size": 43.4}}}]}